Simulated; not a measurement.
{"formula": "Ta2CoAs", "space_group": "P2_1/m", "property": "orbital make-up of the electronic states", "method": {"name": "r²SCAN, with Löwdin's projections of the states", "program": "our DFT code", "known_error": "In our tests on 61 crystals, our DFT code and VASP agreed within 0.05 eV on a centre and 1 point on a share nine times in ten, but another choice of orbitals often changes a share by 10 to 60% of itself, and typically moves a centre by 0.1 eV, or by 0.3 for an early metal's d and 0.7 for a metal's p."}, "notes": ["Our DFT code projects the states on free atoms' orbitals, made orthogonal by Löwdin's method, and our own script averages over energy, so counts and shares are approximate.", "A shell's centre is the mean energy of the middle 80% of its filled states, over all its element's atoms, and its marks are the means around their 10% and 90% points. Its count includes its share of the bonds, so a formally empty shell has one too.", "Energies are from the Fermi level, and states are counted down to −12 eV, or −17 for Ta 5d, As 4s and As 4p. A shell may have gaps between its marks, so its centre is a mean and needn't be a level. Weight in a distant band can pull a mark far out, and the centre too.", "Densities of states are of both spins, and are converged to about 5%, except beside narrow peaks and in dips. Those at the Fermi level are averaged over about 0.1 eV, so beside a steep edge they take in its tail.", "The rest of the states lies in shells that aren't named, such as most elements' outer s, or in no orbital, as between the atoms. Most metals' empty p shells aren't projected on, so their neighbours' counts and shares take in part of that weight.", "These states are calculated without spin–orbit coupling, which would split Ta 5d.", "The remaining notes are on the crystal's structure and ground state.", "r²SCAN puts the magnetic metals Cr, Fe and Co too low in energy beside many of their compounds, so one that has been made can seem unstable, most of all where that element is among its competing phases.", "r²SCAN can give a metal moments that are too large, or that the real one lacks, and can choose the wrong order."], "values": {"filled_shells": {"Ta 5d": {"electrons_per_atom": 4.1, "centre_eV": -2.88, "lower_mark_eV": -6.5, "upper_mark_eV": -0.7}, "Co 3d": {"electrons_per_atom": 7.8, "centre_eV": -2.33, "lower_mark_eV": -4.2, "upper_mark_eV": -0.8}, "As 4s": {"electrons_per_atom": 1.5, "centre_eV": -13.05, "lower_mark_eV": -13.8, "upper_mark_eV": -8.2}, "As 4p": {"electrons_per_atom": 3.7, "centre_eV": -5.36, "lower_mark_eV": -7.4, "upper_mark_eV": -2.0}}, "states_at_the_fermi_level_per_eV_per_atom": 0.45, "mean_states_per_eV_per_atom_in_ranges_from_the_fermi_level": {"−1.5 to 0 eV": 0.73, "−0.3 to 0 eV": 0.53, "0 to 0.3 eV": 0.42, "0 to 1.5 eV": 0.56}, "shares_at_the_fermi_level_percent": {"Ta 5d": 53, "Co 3d": 37, "As 4p": 4, "the rest": 6}, "states_at_the_fermi_level_per_eV_per_atom_of_its_element": {"Ta 5d": 0.48, "Co 3d": 0.67, "As 4s": 0.006, "As 4p": 0.07}}, "structure": {"cell": {"a": 5.042, "b": 3.587, "c": 7.155, "beta": 109.93}, "sites": [["Ta", "2e", 0.2062, 0.25, 0.418], ["Ta", "2e", 0.7415, 0.25, 0.9352], ["Co", "2e", 0.1357, 0.25, 0.795], ["As", "2e", 0.6293, 0.25, 0.2882]], "relaxed_in": "r²SCAN", "starting_structure": "a calculated one from the Alexandria database"}, "ground_state": {"method": "r²SCAN", "program": "our DFT code", "energy_above_hull_meV_per_atom": 47, "magnetic_order": "ferromagnetic"}, "notes_on_the_results": {"notes": ["Within 1.5 eV of the Fermi level the density of states, per eV and atom and averaged over about 0.1 eV, is highest (0.96) at the lower end of that range. Within 1.5 eV of the Fermi level it is lowest (0.41) at +0.15 eV."]}, "run_times": {"this_property": ["Our DFT code, r²SCAN single point with density of states (8 atoms, 480 k-points, 2,520-point k-mesh for the density of states, spin-polarised): 95 s on 16 vCPUs (AMD EPYC)."]}}